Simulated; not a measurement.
{"material": "amorphous Sb₄₀Se₃₆S₂₄", "family": "infrared chalcogenide glasses", "design": {"base": "Se", "second": "S", "second_percent": 24, "third": "Sb", "third_percent": 40, "fourth": null, "fourth_percent": 0}, "nominal_atomic_percent": {"S": 24.0, "Sb": 40.0, "Se": 36.0}, "method": "One cell of this glass, which learned potentials quenched from the melt and DFT then relaxed. One cell's values scatter about the glass's. The melts were cooled under a load, which was chosen to bring six trial glasses near their measured densities. So fast a quench leaves more disorder than a real glass has, and the composition may really crystallise or unmix. VASP then calculated the cells in r²SCAN+rVV10 at one k-point, without spin. A cell counts as relaxed if no force is over 0.15 eV/Å. A learned potential proposes how the ions follow a strain or a field, and directions in which it slides are pinned. That can leave one cell's modulus a fifth too high. The moduli are Voigt's averages, an upper bound. Neighbours are counted within 0.4 Å of the sum of their covalent radii but not across four-membered rings, and their means are over the atoms. The mean bond length averages each kind of bond's median. The formation energy is from the elements' crystals and molecules, whose runs had their own cutoff and k-meshes, with no correction. The electrons' responses are plain r²SCAN's. The spectrum is of independent electrons on a finer mesh, with the empty bands raised by HSE06's shift. Tauc's line is fitted where α is 100,000 to 400,000 per cm. The index is at 1550 nm, from that spectrum alone. The index leaves out the defects' absorption, below the Tauc gap or under 0.25 eV in r²SCAN. A nearly gapless cell's index can be a fifth from the others'.", "check_against_measurements": {"summary": "Against measurements on chalcogenide films and glasses, this method's mean error, and its root-mean-square error in a change, were: density 3% low and 4% (32 cases, and 1 with no value); Young's modulus 14% low and 20% (32 cases); index 7% high and 11% (18 cases); dielectric constant κ 4% high and 24% (8 cases, and 2 with no value); Tauc gap 22% low and 29% (27 cases). Over amorphous materials of all sorts, they were 1% high and 2% for 50 bond lengths, and 1% high and 13% for 53 coordination numbers. Between like materials the Tauc gap did no better than predicting no change. There were too few cases to judge dielectric constant κ. No formation energy or thermal conductivity was compared.", "properties": {"density": {"bar": "met", "least_change_taken_as_resolved": "10%"}, "Young's modulus": {"bar": "missed, with an error in a change of 20%, against a bar of 13% and 44% for predicting no change", "least_change_taken_as_resolved": "22%"}, "refractive index": {"bar": "missed, with an error in a change of 11%, against a bar of 3.5% and 22% for predicting no change", "least_change_taken_as_resolved": "13%"}, "mean bond length": {"bar": "missed, with an error in a change of 2.7% among films, against a bar of 2% and 22% for predicting no change", "least_change_taken_as_resolved": "4%"}, "mean coordination number": {"bar": "missed, with an error in a change of 13% (15% among films), against a bar of 10% and 69% for predicting no change", "least_change_taken_as_resolved": "17%"}}, "failed": {"Tauc gap, between like materials": "an error in a change of 29%, against a bar of 9% and 24% for predicting no change"}}, "atoms_in_the_cell": {"S": 24, "Sb": 40, "Se": 36}, "density_g_per_cm3": 4.735, "youngs_modulus_gpa": 18.962, "mean_coordination": 2.46, "mean_bond_length_angstrom": 2.572, "formation_energy_ev_per_atom": -0.204, "bulk_modulus_gpa": 14.054, "shear_modulus_gpa": 7.435, "failures": [], "structure_from_the_learned_potential": {"cubic_cell_side_angstrom": 14.311, "positions_angstrom": {"S": [[12.547, 10.88, 13.61], [0.228, 13.17, 1.475], [9.297, 10.177, 14.194], [1.723, 14.164, 5.308], [3.226, 5.003, 10.015], [11.063, 11.674, 8.379], [10.935, 9.857, 3.002], [0.265, 2.423, 3.94], [13.941, 11.371, 10.227], [9.291, 10.218, 6.037], [7.077, 6.445, 5.34], [4.809, 0.425, 7.076], [14.281, 9.682, 2.072], [5.097, 2.356, 0.327], [8.854, 5.665, 10.111], [2.176, 7.193, 7.446], [9.621, 14.222, 6.467], [10.109, 2.777, 11.941], [7.23, 13.627, 0.089], [5.162, 7.957, 2.566], [11.79, 6.074, 11.94], [8.757, 9.345, 10.881], [14.06, 3.471, 11.359], [7.942, 11.547, 2.844]], "Sb": [[1.021, 1.591, 12.278], [7.899, 4.769, 3.625], [2.458, 8.607, 2.253], [3.102, 12.867, 6.912], [3.837, 2.848, 8.679], [8.912, 8.602, 3.765], [2.251, 0.282, 1.529], [5.536, 10.233, 10.207], [4.485, 11.371, 14.27], [9.966, 4.327, 13.876], [13.861, 8.873, 14.067], [4.111, 3.291, 12.545], [8.321, 11.418, 12.323], [8.685, 8.081, 13.041], [7.387, 9.286, 7.268], [13.655, 5.07, 13.232], [9.853, 13.686, 9.331], [7.422, 3.601, 10.244], [7.149, 1.662, 13.536], [8.495, 13.919, 2.192], [1.082, 5.713, 9.09], [0.17, 12.424, 13.38], [12.529, 8.041, 2.994], [11.357, 1.666, 6.559], [6.924, 12.294, 4.935], [13.015, 4.341, 3.82], [0.393, 12.185, 4.468], [7.814, 1.632, 7.261], [4.641, 1.372, 4.792], [3.381, 7.512, 11.83], [5.71, 6.389, 0.683], [10.959, 4.395, 10.259], [0.539, 2.52, 6.392], [4.752, 6.409, 4.512], [0.607, 7.436, 5.572], [13.63, 12.893, 8.334], [12.362, 0.641, 2.631], [2.503, 11.919, 10.818], [11.542, 9.037, 6.357], [11.609, 10.283, 10.38]], "Se": [[5.087, 1.508, 10.938], [8.649, 6.601, 1.829], [13.157, 4.624, 6.434], [3.322, 13.689, 13.666], [3.152, 6.135, 14.028], [1.21, 5.912, 3.592], [1.315, 2.463, 0.413], [3.346, 11.077, 2.264], [11.9, 7.342, 0.552], [6.122, 8.522, 13.426], [6.157, 4.907, 12.07], [11.676, 8.087, 8.706], [11.788, 1.019, 9.386], [10.804, 2.418, 3.894], [10.464, 12.772, 11.81], [3.174, 10.148, 9.061], [10.47, 6.918, 5.174], [1.906, 13.956, 8.973], [8.636, 2.69, 1.152], [12.384, 13.308, 4.739], [5.727, 10.01, 5.412], [5.06, 12.56, 11.203], [7.192, 1.927, 4.783], [0.851, 7.415, 11.092], [2.388, 9.194, 4.773], [9.609, 3.507, 7.188], [13.166, 0.184, 12.614], [0.36, 11.004, 6.808], [4.994, 13.401, 3.596], [12.243, 3.496, 0.5], [6.026, 4.085, 7.982], [7.052, 11.523, 8.547], [10.781, 13.455, 1.165], [5.34, 4.382, 2.963], [2.753, 3.812, 6.331], [2.637, 9.863, 13.043]]}}, "structure_relaxed_by_dft": {"cubic_cell_side_angstrom": 14.382, "positions_angstrom": {"S": [[12.597, 11.051, 13.749], [0.313, 13.259, 1.602], [9.373, 10.222, 14.228], [1.7, 14.055, 5.248], [3.322, 5.024, 10.01], [11.105, 11.75, 8.438], [11.005, 9.842, 3.021], [0.28, 2.338, 4.006], [13.915, 11.626, 10.361], [9.314, 10.292, 6.098], [7.147, 6.4, 5.343], [4.768, 0.286, 7.024], [14.352, 9.643, 2.019], [5.177, 2.379, 0.274], [8.924, 5.635, 10.106], [2.173, 7.217, 7.503], [9.626, 14.274, 6.483], [10.207, 2.76, 11.968], [7.292, 13.717, 0.128], [5.231, 7.997, 2.561], [11.866, 6.058, 11.921], [8.724, 9.461, 10.932], [14.19, 3.457, 11.429], [8.102, 11.675, 2.918]], "Sb": [[1.007, 1.594, 12.447], [7.981, 4.765, 3.571], [2.491, 8.631, 2.251], [3.003, 12.819, 6.954], [3.861, 2.878, 8.711], [9.014, 8.557, 3.842], [2.288, 0.36, 1.598], [5.52, 10.252, 10.226], [4.484, 11.432, 0.021], [10.02, 4.397, 13.844], [13.9, 9.001, 14.025], [4.162, 3.347, 12.592], [8.301, 11.501, 12.428], [8.686, 8.171, 13.052], [7.364, 9.378, 7.268], [13.71, 5.094, 13.268], [9.892, 13.808, 9.396], [7.443, 3.593, 10.31], [7.241, 1.648, 13.585], [8.569, 14.039, 2.247], [1.134, 5.741, 9.192], [0.172, 12.556, 13.562], [12.568, 8.002, 2.863], [11.398, 1.627, 6.431], [6.928, 12.407, 4.935], [13.251, 4.378, 3.842], [0.282, 12.099, 4.51], [7.825, 1.596, 7.281], [4.569, 1.306, 4.788], [3.46, 7.637, 11.997], [5.791, 6.439, 0.674], [11.032, 4.348, 10.254], [0.644, 2.545, 6.447], [4.844, 6.42, 4.492], [0.592, 7.432, 5.644], [13.596, 12.999, 8.352], [12.402, 0.611, 2.63], [2.487, 12.091, 10.907], [11.568, 9.125, 6.441], [11.682, 10.416, 10.466]], "Se": [[5.121, 1.561, 10.971], [8.784, 6.62, 1.845], [13.281, 4.595, 6.463], [3.375, 13.796, 13.817], [3.245, 6.144, 14.122], [1.189, 5.87, 3.633], [1.325, 2.539, 0.491], [3.337, 11.096, 2.332], [11.941, 7.428, 0.394], [6.125, 8.657, 13.541], [6.177, 5.005, 12.071], [11.792, 8.205, 8.797], [11.901, 0.946, 9.435], [10.775, 2.304, 3.885], [10.443, 12.85, 11.863], [3.097, 10.241, 9.193], [10.551, 6.948, 5.316], [1.862, 14.012, 9.024], [8.705, 2.76, 1.095], [12.374, 13.326, 4.731], [5.773, 10.083, 5.34], [5.069, 12.554, 11.32], [7.105, 1.991, 4.838], [0.919, 7.41, 11.204], [2.386, 9.142, 4.798], [9.643, 3.449, 7.213], [13.208, 0.256, 12.89], [0.302, 11.005, 6.89], [5.135, 13.533, 3.428], [12.262, 3.558, 0.469], [6.091, 4.077, 8.04], [6.971, 11.604, 8.549], [10.812, 13.587, 1.12], [5.394, 4.417, 2.878], [2.835, 3.85, 6.306], [2.595, 9.92, 13.213]]}}, "run_times": ["melt and quench on a learned NEP in LAMMPS, and an anneal on PET-MAD-S 1.6, 6 runs (100 atoms): 1,071 to 1,383 s each on 4 vCPUs (AMD EPYC).", "r²SCAN+rVV10 relaxation in VASP, 6 runs (100 atoms): 610 to 1,688 s each on 16 vCPUs (AMD EPYC, Intel Xeon).", "r²SCAN response to a field in VASP, 4 runs (100 atoms): 2,133 to 2,936 s each on 16 vCPUs (AMD EPYC).", "r²SCAN+rVV10 force constants in VASP, 4 runs (100 atoms): 634 to 862 s each on 16 vCPUs (AMD EPYC).", "r²SCAN+rVV10 elastic constants in VASP, 6 runs (100 atoms): 749 to 1,389 s each on 16 vCPUs (AMD EPYC, Intel Xeon).", "HSE06 levels in VASP, 4 runs (100 atoms): 150 to 272 s each on 16 vCPUs (AMD EPYC, Intel Xeon).", "r²SCAN optical spectrum in VASP, 4 runs (100 atoms): 561 to 920 s each on 16 vCPUs (AMD EPYC)."]}